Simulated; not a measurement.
{"formula": "Tb3WO6(BO3)", "space_group": "P6_3", "property": "point defect", "of": {"defect": "interstitial O"}, "method": {"name": "r²SCAN supercell at one k-point, searched from several starting structures in PBEsol, relaxed in VASP, given its energies by single points in our DFT code, corrected for its size, and set against HSE06's band edges", "program": "VASP 6.6.1 for the supercells' structures, with our DFT code for their energies, our DFT code for the band edges and the permittivity, and pydefect 0.10.1 for the correction", "known_error": "This sort of defect wasn't checked systematically, but donors' levels deeper than 0.1 eV were 0.4 eV from measured ones on average, and anion vacancies' 0.6 eV; formation energies were 0.5 eV off for Schottky and Frenkel pairs, nearly all in halides, and a like calculation of neutral oxygen vacancies was 0.8 eV off. All those tests but the oxygen vacancies' had VASP's energies for the supercells, and not our DFT code's. The cells weren't relaxed again in our DFT code, which would usually change the energies only slightly. A capture's relaxation and emission peak are more sensitive to that."}, "notes": ["Charges from +2 to −2 were calculated, in a supercell of 84 atoms whose images lie 10.0 Å apart. There, at one mean-value k-point, away from Γ, VASP relaxed 16 defect structures with PBEsol, and then, with r²SCAN, the best at each charge that the defect held. A relaxation stops, often at its first step in the second functional, once it is predicted to gain under 4 meV more in the first or 8 meV in the second, and that gain is counted. One that runs out of steps may have up to 50 meV left. The size correction (after Kumagai and Oba) uses a static permittivity of 14.2 to 15.8 by axis.", "A real Tb ion may take a hole itself, and turn tetravalent, so a state or level that has holes on other atoms may not be real.", "The remaining notes are on the crystal's structure and ground state.", "Tb is calculated as trivalent, with its 4f electrons held in the core, so their moment and levels are left out. Its PAW file is pslibrary's, regenerated with an added f projector that was set by agreement with VASP.", "Tb's filled 4f level can really lie above the anions' bands, and narrow the gap greatly.", "The gap in r²SCAN is usually too narrow, unless a real 4f level lies inside it.", "The ground state's values with spin–orbit coupling are our DFT code's without it, plus the changes that VASP finds in r²SCAN, since our DFT code can't add it with our PAW files that hold 4f electrons in the core."], "caution": "Some of these results are doubtful; see the notes after them.", "structure": {"cell": {"a": 8.478, "c": 5.363}, "sites": [["Tb", "6c", 0.0833, 0.358, 0], ["W", "2b", "1/3", "2/3", 0.458], ["B", "2a", 0, 0, 0.3368], ["O", "6c", 0.0523, 0.181, 0.3462], ["O", "6c", 0.1337, 0.619, 0.2245], ["O", "6c", 0.1977, 0.7315, 0.6653]], "relaxed_in": "r²SCAN", "starting_structure": "a calculated one from the Materials Project"}, "values": {"host_band_gap_eV": 4.86, "stable_charges": [2, 1, 0, -2], "transition_levels": [{"charges": "+2/+1", "above_valence_band_eV": 0.59, "below_conduction_band_eV": 4.27}, {"charges": "+1/0", "above_valence_band_eV": 1.17, "below_conduction_band_eV": 3.69}, {"charges": "0/-2", "above_valence_band_eV": 2.98, "below_conduction_band_eV": 1.88}], "formation_energy_with_fermi_level_at_valence_band_top_eV": {"+2": 0.54, "+1": 1.13, "0": 2.3, "-1": 5.47, "-2": 8.26}, "formation_energy_with_fermi_level_in_mid_gap_eV": 2.3, "growth_for_these_energies": {"favours_the_defect": "most", "chemical_potentials_from_elements_at_0_K_eV": {"O": -1.1}, "in_equilibrium_with": ["O₂ gas at 1000 K and 1 bar"]}, "opposite_growth": {"chemical_potentials_from_elements_at_0_K_eV": {"O": -3.5}, "in_equilibrium_with": ["elemental W", "solid Tb₂WO₆ from the Materials Project", "solid Tb₆WO₁₂ (structure by analogy)"], "adds_to_formation_energy_eV": 2.4}, "unpaired_electrons": {"+2": 0, "+1": 1, "0": 0, "-2": 0}, "capture_of_a_carrier": {"charge_before": -2, "captures": "hole", "zero_phonon_line_eV": 2.79, "relaxation_energy_eV": null, "mean_phonon_energy_meV": null, "huang_rhys_factor": null, "classical_barrier_to_nonradiative_capture_eV": null, "emission_peak_if_radiative_eV": null, "emission_width_at_300_K_eV": null}}, "ground_state": {"method": "r²SCAN", "program": "our DFT code", "energy_above_hull_meV_per_atom": 3, "magnetic_order_without_4f_moments": "none"}, "notes_on_the_results": {"notes": ["Aligned by the mean electrostatic potential, HSE06's valence-band top lies 0.74 eV below r²SCAN's, and its conduction-band bottom 0.40 eV above r²SCAN's, whose gap is 3.72 eV with the supercell's settings. These values leave out spin–orbit coupling, which narrows the ground state's gap by 0.06 eV. The 4f electrons of Tb are held in the core, so any band edge, level or trapping that they would bring is left out. Unless it is said below, a deep level stays put while those edges move, so its depth changes by that edge's shift.", "The formation energies and levels are from single points in our DFT code with r²SCAN, at the same k-point, on the structures that VASP relaxed: the perfect cell's and the defect's at charges of +2, +1, 0, −1 and −2. The elements' energies are our DFT code's too, as the chemical potentials are. The structures, the spins, the orbitals that decide which states count and the relaxation that follows a capture are VASP's. So are r²SCAN's own gap and band edges above, and the energy by which the perfect crystal traps a carrier, which therefore compares only roughly with the energies here. Our DFT code holds the 4f electrons of Tb in the core too, with an f projector that was set by agreement with VASP.", "The level (0/−2) takes more than one electron at once (negative U), and there the charge −1 lies 0.19 eV higher.", "At a charge of −2, it has 1 W at 1.93 Å, 3 O at 2.34 Å and 3 Tb at 2.38 to 2.62 Å, and one O atom has moved 0.8 Å away from it. At a charge of 0, it has 1 O at 1.46 Å. At a charge of +1, with one unpaired electron and 75% of the atoms' spin on two O, it has 1 O at 1.36 Å. At a charge of +2, it has 2 O at 1.40 to 1.53 Å.", "The competing phases have Tb only as trivalent, so a real phase with another valence could raise the defect's least cost. These energies put the crystal 3 meV per atom above its competing phases of other formulas, which is within the functional's error, so it is taken as level with them, which narrows the chemical potentials' range or fixes them. From its element at 0 K, whatever else that would form, it costs 1.10 eV less.", "At a charge of −2 the defect can capture a hole from the valence-band top, which frees 2.79 eV. The energy that the atoms then give to phonons is uncertain, since before they move the captured carrier may lie partly in a band, so it isn't given, and nor is what follows from it. Any error in HSE06's gap passes into these energies. This capture is at the level (−1/−2), 2.79 eV above the valence-band top and 2.07 eV below the conduction-band bottom. That isn't among the levels above, since the state at a charge of −1 misses being stable by 0.19 eV where it comes nearest. In that state, with one unpaired electron and 82% of the atoms' spin on two O, it has 2 O at 1.96 to 2.38 Å, 1 W at 2.02 Å and 2 Tb at 2.33 to 2.37 Å. The hole is taken from its band's edge, though by this method it first traps itself in this crystal, by 0.75 eV, which would lower the zero-phonon line by as much.", "O₂ is taken as no richer than at 1000 K and 1 bar, and all else is at 0 K. With the Fermi level less than 0.73 eV below the conduction-band bottom its energy is below zero, so it would form until it had pushed the Fermi level back.", "The level (+2/+1) lies inside r²SCAN's own valence band, and would leave the gap if it moved with that edge to HSE06's. By this method, the last hole at a charge of +2 is bound hardly more deeply, if at all, than one that traps itself in the perfect crystal, which gains 0.75 eV with its self-interaction avoided. So it may belong or pass to the host, and that charge may not be stable. Each charge's spin was chosen at a k-point that splits degenerate levels, and in PBEsol unless another came close there, so a higher one may be the true one. Only its likeliest places were calculated, so a lower one may have been missed. Only the nearest neighbours are listed, so longer bonds may be left out. In such a compound of W, HSE06's gap may be too wide as well as too narrow, and the levels' depths err with it. The edges' error also passes into the formation energies of charged states, and of those with a shallow or localised carrier."]}, "run_times": {"this_property": ["Our DFT code, r²SCAN single point (28 atoms, 45 k-points): 21 s on 4 vCPUs (AMD EPYC).", "Our DFT code, HSE06 single point with band energies (28 atoms, 36 k-points, bands at 2 k-points): 3.3 min on 16 vCPUs (Intel Xeon).", "Our DFT code, r²SCAN single point with band energies (28 atoms, 96 k-points, bands at 4 k-points): 22 s on 4 vCPUs (Intel Xeon).", "Our DFT code, r²SCAN DFPT Γ-point phonons, permittivity and Born charges with their ground state (28 atoms, 45 k-points): 39 min on 4 vCPUs (AMD EPYC 9R45).", "pydefect, finite-size charge corrections, 17 runs: 2 to 3 s each on 4 vCPUs, summing to 41 s.", "Our DFT code, r²SCAN single point, 6 runs (1 k-point): from 8 s (84 atoms) to 27 s (85 atoms, spin-polarised, charged cell) on 16 vCPUs (Intel Xeon), summing to 90 s.", "Its runs, timed or not, include those on the perfect crystal, and any on an element, but not those behind its hull of competing phases."]}}